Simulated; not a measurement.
{"formula": "HgCdSeS", "space_group": "R3m", "property": "surface energy and band edges", "of": {"face": "(1 0 -1 4)", "terminations": ["half a plane of Cd, with SeS at 1.45 Å beneath it as cut", "half a plane of Cd, with Hg at 0.10 Å beneath it as cut"]}, "method": {"name": "r²SCAN+rVV10 on a slab", "program": "dft"}, "notes": ["The cut leaves half of one plane on each side, and a face that ends in a whole plane can have very different values.", "The cut breaks 5.6 Hg–Se (2.64 Å), 4.2 Cd–S (2.56 Å) and 1.4 Cd–Se (2.65 Å) bonds per nm², for the two new faces together.", "The slab's two sides differ, so its energy and stress are their means, and any pair of numbers is in the order of the terminations.", "The slab is bare and stoichiometric. A learned potential (PET-OMat) chose its cut.", "The values leave out spin–orbit coupling.", "The remaining notes are on the crystal's structure and ground state.", "The ground state's two gaps alone don't show whether spin–orbit coupling has inverted the bands."], "caution": "Some of these results are doubtful; see the notes after them.", "structure": {"cell": {"a": 4.239, "c": 20.782}, "sites": [["Hg", "3a", 0, 0, 0], ["Cd", "3a", 0, 0, 0.4917], ["Se", "3a", 0, 0, 0.6192], ["S", "3a", 0, 0, 0.1227]], "relaxed_in": "r²SCAN+rVV10", "starting_structure": "a calculated one from the Alexandria database", "slab": {"atoms": 56, "thickness_A": 21.0, "surface_cell": {"a": 8.48, "b": 8.48, "gamma": 90.0}}}, "values": {"mean_surface_energy_J_per_m2": null, "ionisation_energy_eV": null, "electron_affinity_eV": null}, "ground_state": {"method": "r²SCAN+rVV10", "program": "dft", "energy_above_hull_meV_per_atom": 37, "magnetic_order": "none"}, "notes_on_the_results": {"notes": ["As cut, the slab seems to have an electric field inside, from a polar cut or from charge that passes between its sides, and it wasn't relaxed. Another termination of this face needn't have one. Such a field tilts a slab's levels, and makes its energy depend on its thickness. So its figures are unreliable, and none is given as a value.", "The remaining notes are on the crystal's structure and ground state.", "In r²SCAN+rVV10, a gap as narrow as this crystal's is often half the real one, or less."], "on_the_method": {"known_error": "None applies, since it gives no value."}}, "run_times": {"this_property": ["The learned potential PET-OMat, first guess at the structure, which DFT may not use (4 atoms): 7 s on 4 vCPUs (Intel Xeon).", "The learned potential PET-OMat, screening and relaxations of candidate slabs, 4 runs (at most 128 atoms): from 33 s (1 face) to 4.4 min (12 faces) on 16 vCPUs, summing to 6.8 min.", "r²SCAN+rVV10 relaxation in a fixed cell, 8 runs (cell with vacuum): from 31 s (28 atoms, 9 k-points, 6 steps) to 97 s (40 atoms, 12 k-points, 6 steps) on 16 vCPUs (AMD EPYC), summing to 8.4 min.", "r²SCAN+rVV10 single point, 22 runs: from 23 s (28 atoms, 8 k-points, cell with vacuum) to 4.0 min (56 atoms, 49 k-points, cell with vacuum) on 16 vCPUs (AMD EPYC), summing to 26 min.", "r²SCAN+rVV10 single point, 7 runs: from 15 s (4 atoms, 256 k-points) to 1.8 min (4 atoms, 2,002 k-points) on 4 vCPUs (AMD EPYC), summing to 5.5 min.", "r²SCAN+rVV10 single point with band energies, 4 runs (cell with vacuum): from 78 s (28 atoms, 28 k-points, bands at 26 k-points) to 1.8 min (40 atoms, 21 k-points, bands at 21 k-points) on 16 vCPUs (AMD EPYC), summing to 6.0 min.", "r²SCAN+rVV10 single point with band energies (4 atoms, 196 k-points, bands at 1 k-point): 10 s on 4 vCPUs (AMD EPYC).", "HSE06 single point with band energies, 2 runs (4 atoms, 196 k-points): 17 s (bands at 1 k-point) and 19 s (bands at 3 k-points) on 16 vCPUs (AMD EPYC).", "HSE06 single point, 3 runs (28 atoms, cell with vacuum): from 13 min (9 k-points) to 20 min (8 k-points) on 16 vCPUs, summing to 49 min.", "Together these used 26 vCPU-hours.", "These runs were for 7 cuts of its faces together."]}}